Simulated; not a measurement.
{"formula": "Mg2ScCr3S8", "space_group": "R-3m", "property": "lattice thermal conductivity", "of": {"temperature_K": 300}, "method": {"name": "the phonons' Boltzmann equation with three-phonon, four-phonon and isotope scattering but none by spins, and wave-like tunnelling between branches, on forces from r²SCAN", "program": "The DFT code, phono3py 4.13 and FourPhonon 1.3, with our own scripts for the force constants", "known_error": "In our test of r²SCAN near 300 K on 44 crystals that are bonded in three dimensions, it lay typically 13% above single crystals' measured values and 50% above polycrystals', and one in ten was off by a factor of 2. None of those was a metal or a magnet, or held hydrogen."}, "notes": ["The conductivity is a mean over directions, for the perfect lattice as it is at 0 K, whether or not that survives to this temperature.", "The force constants were fitted to the forces in 46 randomly displaced supercells, with Born charges found by perturbation theory with PBEsol+U, on the crystal as relaxed in that, with a U of 2.8 eV on Cr.", "The forces are those of the antiferromagnetic state that was calculated, at 0 K. Heat that the spins carry is left out, and so is their scattering of phonons. That scattering would lower the lattice's part, above all where the spins are disordered. In our test at 300 K, MnF₂, MnO and MnTe, and NiO and Fe₂O₃ with a U, came out at 0.7 to 1.4 times their measured conductivities, but Cr₂O₃ at 3.4 times.", "The strongest bonds set the cubic forces' share, which says little of a loosely held atom.", "The carriers' medians are weighted by the heat that each mode carries, and that of the free path needn't be the product of the other two. These medians follow whichever modes still carry the heat, so more scattering can raise them.", "Branches are counted from the lowest at each wavevector.", "The phonons' mesh has 729 wavevectors, and a listed mode's share of the heat is that of all its equivalent wavevectors together. The modes nearest Γ also stand for the longer waves that the mesh misses, so their shares, and those of the lowest frequencies, depend on the mesh.", "Tunnelling between branches is in the conductivity, and is left out of the shares of the heat and of the medians.", "The crystal is taken as perfectly ordered, and any mixing of its elements on one kind of site, as in a solid solution, would usually lower the conductivity, and greatly if their masses differ widely.", "An element's sites are numbered in the order in which the structure lists them.", "The heat capacity and the diffusivity too are the vibrations' alone.", "Wavevectors q are in the reciprocal axes of the conventional cell.", "The remaining notes are on the crystal's structure and ground state.", "r²SCAN can choose the wrong magnetic order, or give one to a crystal that really has none."], "caution": "The crystal's structure or ground state is in some doubt; see the notes after the results.", "structure": {"cell": {"a": 7.28, "c": 17.864}, "sites": [["Mg", "6c", 0, 0, 0.3756], ["Sc", "3a", 0, 0, 0], ["Cr", "9d", 0.5, 0, 0.5], ["S", "6c", 0, 0, 0.2374], ["S", "18h", 0.1549, 0.8451, 0.0919]], "relaxed_in": "r²SCAN", "starting_structure": "a calculated one from the Materials Project"}, "values": {"conductivity_W_per_m_K": 15, "conductivity_by_axis_W_per_m_K": {"a": 15, "b": 15, "c": 15}, "isotopically_pure_conductivity_W_per_m_K": 15, "conductivity_in_100_nm_grains_W_per_m_K": 6.9, "frequency_below_which_heat_is_carried_in_100_nm_grains_cm-1": {"50%": 83, "90%": 220}, "percent_of_heat_by_the_lowest_three_branches_in_100_nm_grains": 64, "lattice_thermal_diffusivity_mm2_per_s": 8.1, "isochoric_heat_capacity_MJ_per_m3_K": 1.87, "heat_carriers": {"median_free_path_nm": 150, "median_speed_km_per_s": 3.3, "median_lifetime_ps": 36, "percent_of_heat_capacity_that_carries_half_the_heat": 0.78}, "frequency_below_which_heat_is_carried_cm-1": {"50%": 57, "90%": 151}, "percent_of_heat_by_frequency_cm-1": {"0 to 25": 9, "25 to 50": 32, "50 to 75": 27, "75 to 100": 14, "100 to 125": 4, "125 to 150": 4, "150 to 175": 3, "175 to 200": 2, "200 to 225": 1, "over 225": 4}, "percent_of_heat_by_branch": {"1": 23, "2": 36, "3": 24, "4": 1, "5": 3, "6": 1, "7 to 42": 12}, "modes_that_carry_the_most_heat": [{"branch": 3, "at": "q = (1/9, 0, 0)", "equivalent_wavevectors": 6, "frequency_cm-1": 39, "speed_km_per_s": 6.6, "lifetime_ps": 110, "percent_of_heat": 6.5}, {"branch": 2, "at": "q = (1/9, 0, 0)", "equivalent_wavevectors": 6, "frequency_cm-1": 20, "speed_km_per_s": 3.6, "lifetime_ps": 220, "percent_of_heat": 4.0}, {"branch": 2, "at": "q = (1/9, 0, 1/3)", "equivalent_wavevectors": 6, "frequency_cm-1": 32, "speed_km_per_s": 3.7, "lifetime_ps": 160, "percent_of_heat": 2.9}, {"branch": 2, "at": "q = (0, 1/9, 1/3)", "equivalent_wavevectors": 6, "frequency_cm-1": 32, "speed_km_per_s": 3.6, "lifetime_ps": 160, "percent_of_heat": 2.7}, {"branch": 3, "at": "q = (1/9, 0, 1/3)", "equivalent_wavevectors": 6, "frequency_cm-1": 55, "speed_km_per_s": 6.2, "lifetime_ps": 50, "percent_of_heat": 2.5}, {"branch": 3, "at": "q = (0, 0, 1/3)", "equivalent_wavevectors": 2, "frequency_cm-1": 42, "speed_km_per_s": 6.6, "lifetime_ps": 99, "percent_of_heat": 2.5}, {"branch": 1, "at": "q = (1/9, 0, 0)", "equivalent_wavevectors": 6, "frequency_cm-1": 17, "speed_km_per_s": 3.1, "lifetime_ps": 180, "percent_of_heat": 2.4}, {"branch": 1, "at": "q = (0, 1/9, 1/3)", "equivalent_wavevectors": 6, "frequency_cm-1": 31, "speed_km_per_s": 3.7, "lifetime_ps": 130, "percent_of_heat": 2.4}], "heat_capacity_weighted_anharmonic_linewidth_percent_of_frequency": 0.66, "cubic_forces_at_classical_thermal_displacements_percent_of_harmonic": 16, "four_phonon_percent_of_heat_carrying_phonons_scattering": 5, "tunnelling_percent_of_conductivity": 2}, "ground_state": {"method": "r²SCAN", "program": "dft", "energy_above_hull_meV_per_atom": 21, "magnetic_order": "antiferromagnetic"}, "notes_on_the_results": {"notes": ["The conductivity would be 5% higher without four-phonon scattering, and 1% lower in the relaxation-time approximation.", "Our own correction for the longest sound waves, which phono3py's mesh samples poorly, gives 13% of the conductivity.", "The grains' walls are taken to scatter every phonon. The conductivity in grains includes 0.27 W/(m K) of tunnelling, which was calculated again with the walls' scattering added to the modes' widths.", "By the fitted force constants, the lowest optical mode at Γ is 117 cm⁻¹, with 41% of its kinetic energy on S (30% on S2 and 11% on S1), 32% on Sc and 26% on Cr; and the lowest mode of the waves that double the cell, at q = (1/2, 0, 1/2), is 65 cm⁻¹, moving the atoms mostly along c, with 52% of its kinetic energy on S (45% on S2), 27% on Cr and 16% on Sc. A mode can be low because its atoms are heavy, so these shares needn't show which atom is held most loosely.", "A separate calculation of its harmonic spectrum, by frozen waves, found no imaginary mode at its own wavevectors.", "The remaining notes are on the crystal's structure and ground state.", "Without a U, the gap in r²SCAN of a compound with moments on an open d shell can be several times too narrow."]}, "run_times": {"this_property": ["Drawing of randomly displaced supercells: 2 s on 4 vCPUs (Intel Xeon).", "r²SCAN single point, 36 runs (spin-polarised): from 26 s (84 atoms, 6 k-points) to 2.2 min (140 atoms, 2×2×2 k-mesh) on 16 vCPUs, summing to 45 min.", "r²SCAN single point, 10 runs (spin-polarised): from 67 s (84 atoms, 6 k-points) to 12 min (140 atoms, 3 k-points) on 4 vCPUs, summing to 40 min.", "r²SCAN single point, 4 runs (spin-polarised): from 5 s (112 atoms, 6 k-points) to 5 s (140 atoms, 4 k-points) on one H100 GPU, summing to 19 s.", "PBEsol+U single point, 2 runs (28 atoms, spin-polarised): 16 s (25 k-points) and 38 s (108 k-points) on 4 vCPUs.", "PBEsol+U relaxation (28 atoms, 25 k-points, spin-polarised, 5 steps): 36 s on 4 vCPUs (Intel Xeon 6975P-C).", "PBEsol+U single point with band energies, 2 runs (28 atoms, 108 k-points, spin-polarised): 40 s (bands at 9 k-points) and 85 s (bands at 26 k-points) on 4 vCPUs.", "PBEsol+U DFPT permittivity and Born charges with their ground state (28 atoms, 32 k-points, further k-points of its own for the field's response, spin-polarised): 7.6 min on 4 vCPUs (Intel Xeon 6975P-C).", "phono3py and FourPhonon, phonon Boltzmann transport with three-phonon scattering and randomly sampled four-phonon processes, after a fit of force constants to given forces (14 atoms, 729 three-phonon q-points): 6.4 min on 16 vCPUs (AMD EPYC).", "Together these used 17 vCPU-hours and 19 s of an H100."]}}